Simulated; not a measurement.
{"formula": "ZrCr2", "space_group": "Fd-3m", "property": "the elastic constants, and the bulk, shear and Young's moduli", "method": {"name": "small strains, starting from the crystal as relaxed in BLYP", "program": "our DFT code", "run_in": "BLYP", "as_run": ["Our DFT code strained the relaxed crystal, in BLYP."], "in_general": "The cell is strained slightly along each independent direction, its atoms are relaxed, and the elastic constants are read from the stresses, in the ground state's own method and magnetic order. The moduli are Hill's means for a dense polycrystal at 0 K. They say how a perfect crystal gives at first, and nothing of when it yields or breaks. Our DFT code, VASP or ABINIT gives the forces and stresses, and our own scripts fit the constants to them. Outside our DFT code they also relax the atoms, and they correct VASP's stress for its cutoff."}, "notes": ["Our DFT code strained the relaxed crystal, in BLYP."], "values": {"bulk_modulus_in_GPa": 168, "shear_modulus_in_GPa": 42, "Young's_modulus_in_GPa": 117}, "structure": {"origin_choice": 2, "cell": {"a": 7.209}, "sites": [["Zr", "8a", 0.125, 0.125, 0.125], ["Cr", "16d", 0.5, 0.5, 0.5]], "relaxed_in": "BLYP", "starting_structure": "a measured one from the Crystallography Open Database"}, "notes_on_the_results": {"notes": ["Elastic constants in GPa (atoms relaxed under strains of about 2%): C₁₁ = 219, C₁₂ = 142, C₄₄ = 45.4.", "A polycrystal, by Hill's mean: bulk modulus 168 GPa, shear modulus 42.5 GPa, Young's modulus 117 GPa, Poisson's ratio 0.38."]}, "run_times": {"this_calculation": ["Our DFT code, BLYP relaxation in a fixed cell for the elastic constants, 2 runs (6 atoms, 13×13×13 k-mesh, 3 steps): 15 to 16 s each on 16 vCPUs (AMD EPYC)."]}}